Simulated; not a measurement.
{"formula": "Ga2S3", "space_group": "P6_1", "property": "point defect", "of": {"defect": "P on S's site", "site": ["S", "6a", 0.0014, 0.3457, 0.872]}, "method": {"name": "r²SCAN supercell at one k-point, searched from several starting structures in PBEsol, corrected for its size, and set against HSE06's band edges", "program": "VASP 6.6.1, with our DFT code for the band edges and the permittivity, and pydefect 0.10.1 for the correction", "known_error": "Twenty-four acceptors' levels were 0.26 eV from measured ones on average, and mostly too deep; formation energies were 0.5 eV off for Schottky and Frenkel pairs, nearly all in halides, and a like calculation of neutral oxygen vacancies was 0.8 eV off."}, "notes": ["The remaining notes are on the crystal's structure and ground state.", "The gap in r²SCAN is typically 20 to 30% too narrow, by our tests."], "caution": "Some of these results are doubtful; see the notes after them.", "structure": {"cell": {"a": 6.477, "c": 18.14}, "sites": [["Ga", "6a", 0.0055, 0.3316, 0], ["Ga", "6a", 0.0183, 0.364, 0.6636], ["S", "6a", 0.0014, 0.3457, 0.872], ["S", "6a", 0.0149, 0.3337, 0.5363], ["S", "6a", 0.0138, 0.6744, 0.7113]], "relaxed_in": "r²SCAN", "starting_structure": "a calculated one from the Materials Cloud three-dimensional crystals database, as copied in the data set Massive Atomic Diversity"}, "values": {"host_band_gap_eV": 2.93, "stable_charges": [1, 0, -1], "transition_levels": [{"charges": "+1/0", "above_valence_band_eV": 0.2, "below_conduction_band_eV": 2.72}, {"charges": "0/-1", "above_valence_band_eV": 0.85, "below_conduction_band_eV": 2.08}], "formation_energy_with_fermi_level_at_valence_band_top_eV": {"+1": 1.13, "0": 1.33, "-1": 2.18}, "formation_energy_with_fermi_level_in_mid_gap_eV": 0.72, "growth_for_these_energies": {"favours_the_defect": "most", "chemical_potentials_from_elements_at_0_K_eV": {"P": 0.0, "S": -0.65}, "in_equilibrium_with": ["elemental P", "solid GaP from the Materials Project"]}, "unpaired_electrons": {"+1": 0, "0": 1, "-1": 0}, "capture_of_a_carrier": {"charge_before": 0, "captures": "electron", "zero_phonon_line_eV": 2.08, "relaxation_energy_eV": 0.55, "mean_phonon_energy_meV": 28, "huang_rhys_factor": 19.8, "classical_barrier_to_nonradiative_capture_eV": 1.05, "emission_peak_if_radiative_eV": 1.53, "emission_width_at_300_K_eV": 0.42}}, "ground_state": {"method": "r²SCAN", "program": "our DFT code", "energy_above_hull_meV_per_atom": 0, "magnetic_order": "none"}, "notes_on_the_results": {"notes": ["Charges from +1 to −1 were calculated, in a supercell of 90 atoms whose images lie 11.2 Å apart. There, at one mean-value k-point, away from Γ, VASP relaxed eleven defect structures with PBEsol, and then, with r²SCAN, the best at each charge that the defect held. A relaxation stops, often at its first step in the second functional, once it is predicted to gain under 4 meV more in the first or 8 meV in the second, and that gain is counted. One that runs out of steps may have up to 50 meV left. The size correction (after Kumagai and Oba) uses a static permittivity of 8.5 to 10.9 by axis. Of three sites it is on the one that is lowest at a charge of −1, by 0.06 and 0.91 eV in PBEsol. Its other charges were started only there, and on another site its levels may differ.", "Aligned by the mean electrostatic potential, HSE06's valence-band top lies 0.42 eV below r²SCAN's, and its conduction-band bottom 0.20 eV above r²SCAN's, whose gap is 2.31 eV with the supercell's settings. Unless it is said below, a deep level stays put while those edges move, so its depth changes by that edge's shift.", "At a charge of −1, it has 3 Ga at 2.29 Å, where S had 3 Ga at 2.32 Å, and lies 0.3 Å off the site. At a charge of 0, with one unpaired electron and 57% of the atoms' spin on one P, it has 3 Ga at 2.32 to 2.35 Å, where S had 3 Ga at 2.32 Å. At a charge of +1, it has 1 S at 2.30 Å and 3 Ga at 2.36 to 2.62 Å, where S had 3 Ga at 2.32 Å, and lies 0.6 Å off the site, and one S atom has moved 0.8 Å towards the defect's site.", "At a charge of 0 the defect can capture an electron from the conduction-band bottom, which frees 2.08 eV. The atoms then move, by 3.9 amu^½ Å in mass-weighted distance, and give 0.55 eV to phonons, so the emission peaks at 1.53 eV. Of that relaxation, 0.09 eV is the correction for the cell's size, mostly for the ions' polarisation beyond it. The motion and its forces are only those within the cell. By the forces that set off that motion, the phonons' mean energy is 28 meV, and so the Huang–Rhys factor is 20. That makes the band 0.29 eV wide at half its height in the cold, and 0.42 eV at 300 K. The two states' parabolas cross 1.1 eV up, which is the classical barrier to capture without light. Any error in HSE06's gap passes into these energies. Stiff modes rule the phonons' mean energy, so the Huang–Rhys factor is a lower bound. In our tests in GaN, this method's emission peaks were 0.15 to 0.9 eV too low.", "With the Fermi level less than 0.75 eV below the conduction-band bottom its energy is below zero, so it would form until it had pushed the Fermi level back.", "The level (+1/0) lies inside r²SCAN's own valence band, and would leave the gap if it moved with that edge to HSE06's. Only the nearest neighbours are listed, so longer bonds may be left out. HSE06 often makes so wide a gap too narrow, by a few tenths of an eV or, in the widest, by over 2 eV, so levels may lie further from one edge or both than is given, and one just inside the true gap may be missed. The edges' error also passes into the formation energies of charged states, and of those with a shallow or localised carrier."]}, "run_times": {"this_property": ["Our DFT code, r²SCAN single point (30 atoms, 32 k-points): 25 s on 4 vCPUs (AMD EPYC).", "Our DFT code, HSE06 single point with band energies (30 atoms, 32 k-points, bands at 2 k-points): 3.2 min on 32 vCPUs (AMD EPYC).", "Our DFT code, r²SCAN single point with band energies (30 atoms, 50 k-points, bands at 4 k-points): 13 s on 16 vCPUs (AMD EPYC).", "Our DFT code, r²SCAN DFPT Γ-point phonons, permittivity and Born charges with their ground state (30 atoms, 50 k-points, further k-points of its own for the field's response): 4.8 min on 16 vCPUs (AMD EPYC).", "pydefect, finite-size charge corrections, 12 runs: 2 to 3 s each on 4 vCPUs, summing to 29 s.", "Its runs, timed or not, include those on the perfect crystal, and any on an element, but not those behind its hull of competing phases."]}}